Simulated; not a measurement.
{"formula": "Gd2RuPt", "space_group": "P4/mmm", "property": "plasma frequency and Fermi velocity", "method": {"name": "r²SCAN", "program": "The DFT code and BoltzTraP2 26.3.1", "known_error": "In our tests on 28 metals, its plasma frequencies missed the measured ones by 13% in the median and were mostly too high, most of all in the magnets Fe and FeSn, at 1.7 and 2.6 times the measured."}, "notes": ["BoltzTraP2 interpolated the bands from 1470 irreducible k-points. The sums over the Fermi surface are at 300 K, without spin–orbit coupling. The plasma frequency is Drude's, unscreened. All electrons are taken to have one mean free path λ, which isn't calculated. Correlations that make electrons heavier are left out.", "These are the figures of the magnetic order that is given, and can change much with that order.", "The remaining notes are on the crystal's structure and ground state.", "r²SCAN can give a metal moments that are too large, or that the real one lacks, and can choose the wrong order."], "caution": "The crystal's structure or ground state is in some doubt; see the notes after the results.", "values": {"plasma_frequency_eV": 3.51, "rms_fermi_velocity_1e5_m_per_s": 6.59, "resistivity_times_mean_free_path_1e-16_ohm_m2": 28.2, "lowest_plasma_frequency_eV": 3.01, "highest_plasma_frequency_eV": 4.35, "resistivity_times_mean_free_path_along_best_axis_1e-16_ohm_m2": 18.8, "resistivity_times_mean_free_path_along_worst_axis_1e-16_ohm_m2": 37.6, "spin_polarisation_of_current_percent": 27}, "structure": {"cell": {"a": 3.477, "c": 6.889}, "sites": [["Gd", "2g", 0, 0, 0.244], ["Ru", "1c", 0.5, 0.5, 0], ["Pt", "1d", 0.5, 0.5, 0.5]], "relaxed_in": "r²SCAN", "starting_structure": "a calculated one from the Open Quantum Materials Database"}, "ground_state": {"method": "r²SCAN", "program": "dft", "energy_above_hull_meV_per_atom": 9, "magnetic_order": "ferrimagnetic"}, "notes_on_the_results": {"notes": ["The plasma frequency is 3.01 eV in the ab plane and 4.35 along c, with a root mean square of 3.51.", "The resistivity times λ is 37.6 × 10⁻¹⁶ Ω m² in the ab plane and 18.8 along c, with a harmonic mean of 28.2.", "The mean plasma frequency is 2.80 eV for the majority spin and 2.13 eV for the minority spin, which add in squares. In these sums the two spins have 0.11 and 0.11 states per eV and atom, with root-mean-square velocities of 7.36 and 5.68 × 10⁵ m/s. With one relaxation time, the current's spin polarisation is 27%, in favour of the majority spin.", "The remaining notes are on the crystal's structure and ground state.", "Learned potentials relaxed some other structures of this formula and put them higher, and DFT didn't calculate them, so one may still be lower."]}, "run_times": {"this_property": ["r²SCAN single point with band energies, 9 runs (4 atoms, 2,560 k-points, spin-polarised): from 17 s (bands at 320 k-points) to 28 s (bands at 490 k-points) on 16 vCPUs (Intel Xeon), summing to 3.5 min.", "BoltzTraP2, band interpolation and Boltzmann transport, 4 runs (4 atoms, 8 bands): from 13 s (105 irreducible k-points) to 42 s (1,470 irreducible k-points) on 4 vCPUs (AMD EPYC), summing to 96 s.", "Together these used 63 vCPU-minutes."]}}